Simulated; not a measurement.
{"property": "core-level binding energies and their shifts (XPS)", "surface": "bare Si(111), with adatoms and rest atoms (2×2)", "species": "HCl (hydrogen chloride), after a reaction on the surface. It is split into Cl (bonded to the surface's Si) and H (bonded to the surface's Si). Within the adsorbate 1 Cl–H bond opened.", "structure_from": "r²SCAN+rVV10 in our DFT code relaxed it, after a search with a learned potential. That search was for the whole adsorbate and met this product on the way, so other products may lie lower, and the barrier to it wasn't calculated. In that functional it lies at -2.67 eV from the clean slab and the free adsorbate.", "series": ["Core levels of the products of the adsorption of the hydrides of Si, P, S and Cl on bare Si(111), with adatoms and rest atoms (2×2), changing the element", "Core levels of the products of the adsorption of the hydrogen halides on bare Si(111), with adatoms and rest atoms (2×2), changing the halogen", "Core levels of the products of the adsorption of HCl on Si(111), changing how the surface is ended"], "slab": "The slab was cut from the bulk crystal, with 3 bilayers, adatoms on T4 sites and an H-capped back. The lowest bilayer and its H are held. Here its cell has 75 Si, 13 H and Cl in all, on 1.54 nm², which makes 0.65 of the added species per nm². The (2×2) pattern is a model of the real face's larger 7×7 reconstruction.", "definition": "A binding energy is the energy that takes one electron out of that atom's core shell, with the other electrons relaxed and the nuclei held, as in the main line of an X-ray photoelectron spectrum (XPS). It counts from the clean face's vacuum level, with the substrate's own lines held where they are on the clean face, as spectra are aligned in practice. A measured spectrum counts from the sample's Fermi level, and so lies several eV lower, so it's the distances between the lines here, the substrate's included, that compare with one. A shift is this line less the other, so that a positive one is a higher binding energy. Its initial-state part is the change in the depth of the shell's Kohn–Sham level without a hole, and its final-state part is the rest, which is negative where the hole is better screened. Satellites, multiplets and vibrations are left out.", "method": "Plane-wave PAW DFT in VASP 6.6.1, in r²SCAN, HSE06 and PBEsol, all on that one structure, with a cutoff of 450 eV, real-space projectors, Gaussian smearing of 0.05 eV, a shifted 2×2 mesh, and the Coulomb kernel cut off across the vacuum. The PAW files are Si_GW, H and Cl_GW. Each energy is the difference of two self-consistent total energies, with and without the hole (ΔSCF). The hole is spherical and has no spin, and the rest of the core is frozen. The runs have no spin. The electron leaves the slab. Our own classical correction turns the thin slab, with a hole in every cell, into a thick solid with one hole. It treats the hole as a charge in a layered dielectric (after Komsa and Pasquarello, Phys. Rev. Lett. 110, 095505, 2013), whose permittivity is the slab's own answer to a field in r²SCAN. With a hole the bands' fillings are held, with few or no empty bands, so VASP's warnings of too few bands and of their order are expected. The energy is minimised until a step gains under 3 meV, or for at most 16 steps (twice, if those still gain over 30), in PBEsol from the ground state's orbitals, and then in each other functional from the last one's. That aims at the state which grows out of the ground state, though where the hole pulls an empty level down, electrons can drift into it. HSE06 took one point of that mesh, plus r²SCAN's change from there to the whole mesh. Charges are Bader's, from critic2, and count the hole's own. They're only a rough guide to a shift, since a hole makes its atom's basin swell, and the border between two atoms of one element moves easily. So a species' gain of Bader electrons overstates what the hole draws from the slab, most of all where its atom is bonded to the surface. A bond here is a distance within about 0.4 Å of the sum of two covalent radii.", "scale": "The calculation gives only differences, so each functional is made to match one measured line of each element, which no shift depends on: Cl 2p3/2 at 207.39 eV in HCl gas (as given by Beach, 1985); Si 2p3/2 at 107.1 eV in SiH4 gas (our estimate from the 107.3 eV that Ozaki et al., 2016 give for Si 2p, which we take for the doublet's centre).", "known_errors": "Our lab check was on bare and ended faces of Si, Ge, diamond and SiC, small organic molecules on Si and Ge, and bare III–V faces. r²SCAN missed 31 measured shifts between two lines of one element in one sample by 0.12 eV on average, or 25% of their mean size (HSE06 by 0.12 eV and PBEsol by 0.14 eV), and by 0.6 at most, and had the right sign in 24 of the 25 of 0.2 eV or more. It missed 6 distances between lines of unlike elements by 0.17 eV on average, or 0.06% (HSE06 by 0.16 eV and PBEsol by 0.24 eV), and by 0.3 at most. In a change of those from one species or surface to another it missed by 0.23 eV, or 25% of the changes' mean size. That met our own marks. On the molecules by which we chose the PAW files, r²SCAN's shifts differed on average from those of all-electron PySCF, whose whole core relaxes, by 0.09 eV for Cl (3%; 7 molecules; 0.03 eV in the final-state part alone) and 0.18 eV for Si (7%; 6 molecules; 0.11 eV in the final-state part alone). In tests on a few insulators and semiconductors, a line moved by 0.03 eV on average and 0.16 at most with the holes twice as far apart, at the same coverage (21 holes, in PBEsol); by 0.03 eV on average and 0.10 at most with a thicker slab (9 holes, in PBEsol); by 0.01 eV on average and 0.08 at most with a finer k-mesh (15 holes, in PBEsol); by 0.03 eV on average and 0.13 at most with a cutoff of 600 eV and exact projectors (9 holes, in r²SCAN). No shift of a surface species from a free molecule was checked against measurements, and such a one also has the error of the face's vacuum level. The lines are for this coverage, and include the field of the species in the other cells. In three PBEsol tests outside metals, a quarter of the coverage moved a line by 0.14 to 0.37 eV, or 14 to 27% of the species' change to the vacuum level. A line also depends on its structure: bonds 0.02 Å shorter moved one molecule's Hf 4f by 0.22 eV.", "substrate": {"about": "Its own lines are of a hole on one atom near the clean slab's middle, which is only 4 Å under its outermost atoms, moved by their initial-state shifts to the mean of that element's atoms there.", "binding_energy_eV": {"Si 2p3/2": {"r²SCAN": 104.08, "HSE06": 104.1, "PBEsol": 104.23}}, "electronic_permittivity_in_the_slab's_middle_in_r²SCAN": 14.1, "change_of_the_vacuum_level_from_the_clean_face's_in_r²SCAN_eV": 0.11}, "lines": [{"line": "Cl 2p3/2", "atom": "Cl1", "which_is": "Cl, bonded to Si of the surface", "atoms_like_it_with_itself": 1, "bond_lengths_ang": {"surface Si": [2.07]}, "height_over_the_clean_face's_outermost_heavy_atom_ang": 2.3, "binding_energy_eV": {"r²SCAN": 203.77, "HSE06": 203.71, "PBEsol": 203.75}, "shifts": [{"from": "free HCl's Cl bonded to H", "eV": {"r²SCAN": -3.62, "HSE06": -3.68, "PBEsol": -3.64}, "initial-state_part_in_r²SCAN_eV": -0.31, "final-state_part_in_r²SCAN_eV": -3.31}], "in_r²SCAN": {"bader_charge_without_and_with_the_hole_e": [-0.75, -0.03], "species'_gain_of_bader_electrons_with_the_hole": 0.27, "correction_for_the_hole's_images_already_included_eV": 2.16}}, {"line": "Si 2p3/2", "atom": "Si2", "which_is": "surface Si bonded to 3 Si, and to Cl of the species", "atoms_like_it_with_itself": 1, "bond_lengths_ang": {"Si": [2.46, 2.46, 2.46], "species Cl": [2.07]}, "height_over_the_clean_face's_outermost_heavy_atom_ang": 0.2, "binding_energy_eV": {"r²SCAN": 105.1, "HSE06": 105.15, "PBEsol": 105.13}, "shifts": [{"from": "the substrate's own line", "eV": {"r²SCAN": 1.02, "HSE06": 1.05, "PBEsol": 0.91}, "initial-state_part_in_r²SCAN_eV": 1.03, "final-state_part_in_r²SCAN_eV": -0.01}], "in_r²SCAN": {"bader_charge_without_and_with_the_hole_e": [0.73, -0.19], "correction_for_the_hole's_images_already_included_eV": 1.82}}, {"line": "Si 2p3/2", "atom": "Si3", "which_is": "surface Si bonded to H and 3 Si", "atoms_like_it_with_itself": 1, "bond_lengths_ang": {"H": [1.49], "Si": [2.34, 2.34, 2.34]}, "height_over_the_clean_face's_outermost_heavy_atom_ang": -1.1, "binding_energy_eV": {"r²SCAN": 104.29, "HSE06": 104.32, "PBEsol": 104.38}, "shifts": [{"from": "the substrate's own line", "eV": {"r²SCAN": 0.22, "HSE06": 0.22, "PBEsol": 0.15}, "initial-state_part_in_r²SCAN_eV": -0.1, "final-state_part_in_r²SCAN_eV": 0.32}], "in_r²SCAN": {"bader_charge_without_and_with_the_hole_e": [0.73, -0.81], "correction_for_the_hole's_images_already_included_eV": 1.78}}], "agreement_of_the_functionals": {"shifts_whose_sign_they_agree_on": 3, "shifts_whose_sign_they_disagree_on": 0, "their_mean_span": "0.09 eV, or 6% of the shifts' mean size"}, "clean_face's_top_atoms'_binding_energies_in_r²SCAN_eV": ["Si bonded to 4 Si, 0.0 Å deep: 104.58", "Si bonded to 3 Si, 0.7 Å deep: 103.16", "Si bonded to 4 Si, 1.3 Å deep: 104.15", "Si bonded to 4 Si, 1.8 Å deep: 104.14"], "structure": {"about": "In Å, with z along the outward normal. The atoms with lines are numbered, and the rest of the species and the slab's nearest atoms follow.", "cell_ang": [[13.315, 0.0, 0.0], [-6.657, 11.531, 0.0], [0.0, 0.0, 23.0]], "atoms": ["Cl1 0.00 0.00 0.00", "Si2 0.01 -0.02 -2.07", "Si3 -2.21 3.82 -3.38", "H -2.22 3.84 -1.89", "Si 0.01 3.79 -4.11", "Si -3.32 5.74 -4.13", "Si -3.29 1.89 -4.11", "Si -2.01 -0.05 -3.48", "Si 1.02 -1.77 -3.48", "Si 1.04 1.71 -3.48", "Si 0.01 -0.02 -4.70"]}, "run_times": ["the ground state of a slab in VASP, in PBEsol and then r²SCAN, with its answer to a field (89 atoms): 487 s on 16 vCPUs (Intel Xeon).", "the ground state of a slab in VASP, in PBEsol and then r²SCAN and then HSE06 (89 atoms): 728 s on 16 vCPUs (Intel Xeon).", "a core hole of a slab in VASP, in PBEsol and then r²SCAN, 3 runs (89 atoms): 365 to 556 s each on 16 vCPUs (AMD EPYC, Intel Xeon).", "a core hole of a slab in VASP, in PBEsol and then r²SCAN and then HSE06, 3 runs (89 atoms): 638 to 976 s each on 16 vCPUs (AMD EPYC, Intel Xeon)."]}